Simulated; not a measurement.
{"formula": "La2Mn2O7", "space_group": "Fd-3m", "property": "magnetocrystalline anisotropy and orbital moments", "method": {"name": "r²SCAN with spin–orbit coupling, by second variation with a local stand-in for r²SCAN's exchange–correlation kernel in the spins' response", "program": "dft", "known_error": "We haven't tested its orbital moments against measurements."}, "notes": ["The crystal and its order are cubic, so to second order in the coupling no direction is favoured. The fourth-order constant that is left isn't calculated.", "Orbital moments are means over a site's atoms, within atomic spheres, in second variation, and positive where parallel to the atom's spin.", "The finest k-mesh has 64 points, with 152 empty bands and a smearing of 0.05 eV.", "The remaining notes are on the crystal's structure and ground state.", "In our tests on oxides, the gap in r²SCAN with a U missed measured ones by 0.5 eV on average, and was about as often too wide as too narrow.", "r²SCAN+U can choose the wrong magnetic order, or give one to a crystal that really has none."], "structure": {"origin_choice": 2, "cell": {"a": 10.285}, "sites": [["La", "16c", 0, 0, 0], ["Mn", "16d", 0.5, 0.5, 0.5], ["O", "8a", 0.125, 0.125, 0.125], ["O", "48f", 0.4286, 0.125, 0.125]], "relaxed_in": "r²SCAN+U (U = 1.7 eV on Mn)", "starting_structure": "a guess, made by putting other elements into another crystal's structure, and relaxing or resizing it with learned potentials"}, "values": {"anisotropy_constant_MJ_per_m3": null, "spin_magnetisation_T": 0.51, "orbital_moments_μB": {"spins along a": {"Mn": -0.018}}}, "ground_state": {"method": "r²SCAN+U", "program": "dft", "energy_above_hull_meV_per_atom": 80, "magnetic_order": "ferromagnetic"}, "notes_on_the_results": {"notes": ["Spin–orbit coupling is added to the collinear state by second variation. In r²SCAN the spin moments within atomic spheres are Mn 2.65 μB. This calculation leaves out the U, so its moments and gap differ from the ground state's. Without spin–orbit coupling, and on a rough k-mesh, the gap is about 1.3 eV.", "The remaining notes are on the crystal's structure and ground state.", "Another structure of this formula, one from our own calculations in space group Cmc2_1, lies 63 meV per atom below the crystal.", "The gap depends on the magnetic order: on the k-points of the final runs in r²SCAN+U, an order with opposed spins at +7.8 meV per Mn has a gap about 0.3 eV wider than the given order's."]}, "run_times": {"this_property": ["r²SCAN single point with force-theorem magnetic anisotropy (22 atoms, 4×4×4 k-mesh, spin-polarised): 58 s on 4 vCPUs (AMD EPYC)."]}}